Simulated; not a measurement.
{"formula": "AgAlSe2", "space_group": "P-4m2", "property": "lattice thermal conductivity", "of": {"temperature_K": 600}, "method": {"name": "the phonons' Boltzmann equation with three-phonon, four-phonon and isotope scattering, and wave-like tunnelling between branches, on forces from r²SCAN+rVV10", "program": "The DFT code, phono3py 4.13 and FourPhonon 1.3, with our own scripts for the force constants", "known_error": "In our tests near 300 K, some in PBEsol, crystals that were too anharmonic for this method or had imaginary modes came out at 0.3 to 4 times the measured value."}, "notes": ["The crystal is taken as perfectly ordered, and any mixing of its elements on one kind of site, as in a solid solution, would usually lower the conductivity, and greatly if their masses differ widely.", "Wavevectors q are in the reciprocal axes of the conventional cell.", "The remaining notes are on the crystal's structure and ground state.", "r²SCAN+rVV10 puts Cu's and Ag's filled d levels too high, so such a compound's gap is typically 0.6 to 1.1 eV too narrow, and can close."], "caution": "Some of these results are doubtful; see the notes after them.", "structure": {"cell": {"a": 3.921, "c": 6.309}, "sites": [["Ag", "1a", 0, 0, 0], ["Al", "1c", 0.5, 0.5, 0.5], ["Se", "2g", 0, 0.5, 0.2788]], "relaxed_in": "r²SCAN+rVV10", "starting_structure": "a calculated one from the Alexandria database"}, "values": {"conductivity_W_per_m_K": null}, "ground_state": {"method": "r²SCAN+rVV10", "program": "dft", "energy_above_hull_meV_per_atom": 36, "magnetic_order": "none"}, "notes_on_the_results": {"notes": ["The conductivity isn't settled, since at 600 K the calculated widths of its phonons are on average 14.0% of their frequencies, and we trust this perturbation theory only up to 8%. Without four-phonon scattering, whose calculated rates are unsure once they are so high, the mean width would be 9.0%. The fitted force constants give no imaginary phonon.", "The solution itself came to 0.70 W/(m K), as a mean over directions. That and the figures below may be far off, and count as no values. In our tests, crystals that were too anharmonic mostly came out at 0.4 to 0.9 times their measured conductivities, but CuI at 4 times. The force constants were fitted to the forces in 128 randomly displaced supercells, with Born charges found by perturbation theory with r²SCAN.", "By direction, the solution came to 0.83 W/(m K) in the plane of a and b, and 0.44 along c.", "The heat capacity is 1.67 MJ/(m³ K). In displacements as large as classical thermal motion's, the cubic forces are 29% of the harmonic ones. The strongest bonds set that figure, which says little of a loosely held atom. Over all the modes, most of which carry little heat, the phonons' widths are on average 14.0% of their frequencies, and would be 9.0% without four-phonon scattering. Four-phonon collisions make 41% of the scattering of those that carry the heat.", "Half of the heat is carried by phonons below 75 cm⁻¹, and nine tenths below 331, in a spectrum that reaches 419 and whose widest gap runs from 205 to 317. Half is carried by free paths of over 2.5 nm, in modes that hold 3.6% of the heat capacity. Half is carried by phonons that are faster than 2.3 km/s, and half by those that live longer than 0.94 ps. These medians follow whichever modes still carry the heat, so more scattering can raise them.", "By frequency, in steps of 50 cm⁻¹ from zero, the shares of the heat are 32, 45, 10, 3, 0, 0, 2 and 7%, with 1% above 400. By branch, counted from the lowest at each wavevector, the first 6 carry 8, 14, 13, 35, 14 and 2%, and the other 6 together 14%.", "These are the 8 modes with the largest shares of the heat on this mesh of 3,971 wavevectors, each with its number of equivalent wavevectors, its frequency, speed and lifetime, and their joint share: branch 2 at q = (1/19, 0, 0), ×4, 9 cm⁻¹, 2.0 km/s, 35 ps, 2.2%; branch 3 at q = (1/19, 0, 0), ×4, 19 cm⁻¹, 3.7 km/s, 8.9 ps, 1.8%; branch 3 at q = (0, 0, 1/11), ×2, 20 cm⁻¹, 4.2 km/s, 12 ps, 1.7%; branch 3 at q = (1/19, 0, 1/11), ×8, 27 cm⁻¹, 3.5 km/s, 4.8 ps, 1.6%; branch 1 at q = (1/19, 0, 0), ×4, 6 cm⁻¹, 1.2 km/s, 60 ps, 1.4%; branch 2 at q = (2/19, 1/19, 0), ×8, 21 cm⁻¹, 2.1 km/s, 10 ps, 0.9%; branch 3 at q = (1/19, 1/19, 0), ×4, 23 cm⁻¹, 3.2 km/s, 6.4 ps, 0.8%; branch 2 at q = (1/19, 0, 1/11), ×8, 12 cm⁻¹, 1.6 km/s, 11 ps, 0.8%. The modes nearest Γ also stand for the longer waves that the mesh misses, so their shares, and those of the lowest frequencies, depend on the mesh. The four-phonon rates are sampled at random, so the lifetime and share of a mode that is scattered mostly that way can be far off.", "It would be 63% higher without four-phonon scattering, the same with one isotope of each element, and the same by relaxation times. Tunnelling between modes gives 26% of it, or 0.18 W/(m K), which is left out of the shares of the heat above. Our own correction for the longest sound waves, which phono3py's mesh samples poorly, gives 4% of the conductivity. In grains of 100 nm, whose walls scatter every phonon, it is 0.67 W/(m K), or 96% as much. That includes 0.19 W/(m K) of tunnelling, which was calculated again with the walls' scattering added to the modes' widths. Of the heat in those grains, tunnelling aside, half is carried below 75 cm⁻¹ and nine tenths below 338, and the lowest three branches carry 32%. With tunnelling, the conductivity within such a grain is 0.79 W/(m K) along a, 0.79 along b and 0.42 along c. Tunnelling isn't calculated again for the mean values without four-phonon scattering and with one isotope of each element, but is held at 0.18 W/(m K).", "By the fitted force constants, the lowest optical mode at Γ is 46 cm⁻¹, moving the atoms mostly perpendicular to c, with 44% of its kinetic energy on Se, 41% on Ag and 15% on Al; and the lowest mode of the waves that double the cell, at R, is 25 cm⁻¹, moving the atoms mostly perpendicular to c, with 74% of its kinetic energy on Ag and 26% on Se. Under 40 cm⁻¹ the fit can be off by tens of cm⁻¹, and can hide a weak instability. A mode can be low because its atoms are heavy, so these shares needn't show which atom is held most loosely.", "At 600 K its phonons are strongly damped. Heat then also shifts their frequencies, which is left out, and can change the value by a third or more.", "A separate calculation of its harmonic spectrum, by frozen waves, found no imaginary mode at its own wavevectors.", "The remaining notes are on the crystal's structure and ground state.", "The crystal lies 36 meV per atom above another structure of this formula, a measured one (COD 1509160) in space group I-42d."]}, "run_times": {"this_property": ["Drawing of randomly displaced supercells: 1 s on 4 vCPUs (AMD EPYC).", "r²SCAN+rVV10 single point, 60 runs: from 7 s (20 atoms, 20 k-points) to 26 s (32 atoms, 3×3×3 k-mesh) on 16 vCPUs (AMD EPYC), summing to 11 min.", "r²SCAN+rVV10 single point, 72 runs: from 9 s (16 atoms, 12 k-points) to 23 s (32 atoms, 6 k-points) on 4 vCPUs (AMD EPYC), summing to 19 min.", "r²SCAN DFPT permittivity and Born charges with their ground state (4 atoms, 216 k-points, further k-points of its own for the field's response): 30 s on 4 vCPUs (AMD EPYC).", "phono3py and FourPhonon, phonon Boltzmann transport with three-phonon scattering and randomly sampled four-phonon processes, after a fit of force constants to given forces (4 atoms, 3,971 three-phonon q-points): 5.2 min on 16 vCPUs (Intel Xeon).", "Together these used 5.7 vCPU-hours."]}}